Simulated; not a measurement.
{"title": "The residual resistivity of NiSi2 (fluorite) with vacancies on sites of Ni, 2.9 for each 100 of all its sites, which is 9% of its Ni sites", "composition, at.%": {"Ni": 31.3, "Si": 68.7}, "the perfect crystal": "NiSi2 (fluorite), Fm-3m (225)", "series": ["The residual resistivity of NiSi2 (fluorite) with vacancies on sites of Ni", "The residual resistivity of NiSi2 (fluorite) with defects, about 3 for each 100 of all the crystal's sites", "The residual resistivity of silicides with vacancies on sites of the other element, about 3 for each 100 of all the crystal's sites"], "method": "The Kubo–Greenwood formula, summed by our own script on the levels and velocities of plane-wave PAW DFT in VASP 6.6.1, in r²SCAN, PBEsol and LDA, all on structures that PBEsol relaxed at 400 eV on 2×2×2 k-points. Each method has one self-consistent run on each cell, on 8 other inequivalent k-points, at 400 eV, with a Gaussian smearing of 0.1 eV and the PBE PAW datasets Si and Ni. These cells have no spin, since PBEsol, begun with parallel moments, had kept none over 0.15 μB by the end of its relaxation, though its iterations can lose weak ones. A periodic cell conducts perfectly by itself, so each one's conductivity, as a mean over directions, was summed with an added scattering rate η of 0.1 to 0.5 eV (a Lorentzian's half width), and fitted to 1/(ρ + aη) + cη. The result is the cells' mean ρ, and the extrapolation is our own. The atoms are at rest, so it leaves out phonons, as well as grain boundaries, surfaces, spin–orbit coupling and localisation beyond the cell.", "structures found by": "Three supercells of different shapes each had 69 Ni and 138 Si sites. In each, 6 random Ni atoms were taken out. Each cell was shaken and relaxed on the learned potential PET-MAD, and PBEsol then relaxed its atoms and its cell. The disorder is frozen in, and wasn't annealed. We didn't calculate whether the crystal would hold so much, or would hold it in this form, so a real film may instead have other defects, clusters or a second phase.", "our tests": "We compared about 680 of our results with about 3 defects for each 100 sites, in PBEsol, with the dilute limit by another method and program, which they needn't match exactly. In hosts with ample carriers, about 530 defects with no spin gave a median of 0.99 times that limit, with four fifths between 0.78 and 1.22 times, and all between 0.3 and 2.5. Another 70 weak scatterers, whose limit is under 5 µΩ·cm, gave 0.8 to 2.3 times, and 34 that were run with spin 0.2 to 1.9. In semimetals and other hosts with few carriers, 46 gave 0.1 to 3.3 times. That leaves out the cases that we call unresolved and ten whose guests lay in another place, and no larger amount was compared. The functionals share these errors, so their spread is no bound on them.", "lab check": "This method narrowly passed its lab check on crystals. r²SCAN (or PBEsol, for three with moments) was off by a factor of 1.32 on average, where our limit for passing is 1.35, against the measured residual resistivities of 21 crystals with 2 to 26% of vacancies or solutes. It gave 0.6 to 1.3 times the measured value, but 3.5 times for one nitride whose perfect crystal is unstable. It put in the right order all ten pairs that differ only in amount, and whose measured values differ by over 20%. None had interstitials or exchanged atoms, and none was of NiAl, TiN, Ru, Mo, Rh or Ir.", "results": {"r²SCAN": {"the residual resistivity, in µΩ·cm": 30.4, "the same from each cell alone, µΩ·cm": [27.8, 27.4, 36.0], "the same from η of 0.2 to 0.6 eV, µΩ·cm": 34.7, "the same for the perfect crystal, which should give zero, µΩ·cm": 1.5, "states at the Fermi level, per eV and atom": 0.29, "the perfect crystal's states there": 0.26}, "PBEsol": {"the residual resistivity, in µΩ·cm": 28.0, "the same from each cell alone, µΩ·cm": [24.5, 23.3, 36.1], "the same from η of 0.2 to 0.6 eV, µΩ·cm": 31.9, "the same for the perfect crystal, which should give zero, µΩ·cm": 0.9, "states at the Fermi level, per eV and atom": 0.32, "the perfect crystal's states there": 0.31}, "LDA": {"the residual resistivity, in µΩ·cm": 27.7, "the same from each cell alone, µΩ·cm": [24.5, 23.6, 35.1], "the same from η of 0.2 to 0.6 eV, µΩ·cm": 31.5, "the same for the perfect crystal, which should give zero, µΩ·cm": 0.8, "states at the Fermi level, per eV and atom": 0.32, "the perfect crystal's states there": 0.31}}, "the methods' range, as % of their mean": 9, "the resistivity over the number of defects for each 100 of all the sites, µΩ·cm": {"r²SCAN": 10, "PBEsol": 9.7, "LDA": 9.6}, "each element's rough share of the states at the Fermi level within the atoms' spheres, in r²SCAN, %": {"Ni": 63, "Si": 37}, "the relaxed cells, in PBEsol": {"density, g/cm³": 4.73, "the perfect crystal's density, g/cm³": 4.87, "swelling over the perfect crystal with as many sites, % by volume (unsure by 0.5 points or more)": -1.6, "the largest principal strain of any cell against the perfect crystal, at equal volumes, % (unsure by up to 2 points)": 0.4, "rms move of the atoms from their sites, Å": 0.06, "shortest and typical distance from an atom of the first element to the nearest of the second, Å": {"Ni–Ni": [3.69, 3.76], "Ni–Si": [2.3, 2.32], "Si–Si": [2.4, 2.66]}}, "the first cell": {"vectors, Å": [[5.352, -8.032, 8.023], [-10.739, -8.063, -2.682], [8.039, -8.046, -10.719]], "atoms, Å": [["Si", 1.27, -14.84, -9.47], ["Si", 4.01, -12.09, -6.72], ["Si", 4.0, -12.1, -9.39], ["Si", 6.7, -9.39, -6.71], ["Si", 6.72, -9.39, -9.42], ["Si", -1.27, -14.84, -9.47], ["Si", 1.33, -17.44, -6.74], ["Si", 4.09, -14.83, -4.11], ["Si", 4.06, -14.83, -6.66], ["Si", 6.7, -12.07, -4.03], ["Si", 6.7, -12.07, -6.73], ["Si", -1.35, -17.45, -6.72], ["Si", -1.28, -17.38, -9.47], ["Si", 1.34, -14.76, -6.73], ["Si", 4.07, -17.37, -4.12], ["Si", 6.69, -14.75, -1.36], ["Si", 6.62, -14.82, -4.11], ["Si", 9.39, -12.06, -1.36], ["Si", 9.37, -12.06, -4.05], ["Si", 1.33, -17.45, -4.05], ["Si", 6.68, -17.43, -1.37], ["Si", 4.02, -6.71, -6.7], ["Si", 9.37, -14.74, -1.38], ["Si", 1.33, -20.13, -1.36], ["Si", 1.34, -20.12, -4.05], ["Si", 4.01, -17.44, -1.37], ["Si", -1.35, -12.07, -9.4], ["Si", 1.33, -9.4, -6.7], ["Si", -1.35, -14.75, -6.72], ["Si", 1.33, -12.09, -4.02], ["Si", 1.33, -12.09, -6.72], ["Si", 4.02, -9.39, -4.02], ["Si", 4.01, -9.39, -6.71], ["Si", -4.02, -14.76, -6.72], ["Si", -4.03, -14.77, -9.4], ["Si", -1.34, -12.09, -6.72], ["Si", 1.32, -14.75, -4.03], ["Si", 4.01, -12.07, -1.35], ["Si", 4.01, -12.07, -4.03], ["Si", 6.7, -9.38, -1.34], ["Si", 6.7, -9.38, -4.04], ["Si", -1.35, -14.76, -4.03], ["Si", 1.32, -17.43, -1.36], ["Si", 3.99, -14.75, 1.34], ["Si", 4.0, -14.75, -1.36], ["Si", 6.69, -12.05, 1.35], ["Si", 6.69, -12.07, -1.36], ["Si", -1.36, -17.44, -1.34], ["Si", -1.36, -17.43, -4.03], ["Si", 1.33, -14.76, -1.35], ["Si", 6.68, -14.74, 1.32], ["Si", -6.72, -12.08, -6.7], ["Si", 9.37, -12.04, 1.33], ["Si", -4.04, -9.39, -6.69], ["Si", -4.05, -12.07, -6.7], ["Si", -1.36, -9.4, -4.01], ["Si", -1.36, -9.39, -6.69], ["Si", 1.32, -6.71, -4.0], ["Si", -1.36, -12.06, -4.01], ["Si", 1.31, -9.38, -1.34], ["Si", 1.3, -9.37, -4.01], ["Si", 4.01, -6.7, -1.34], ["Si", 4.01, -6.7, -4.02], ["Si", -4.04, -12.06, -4.01], ["Si", -1.38, -14.74, -1.32], ["Si", 1.31, -12.07, 1.34], ["Si", 1.31, -12.06, -1.34], ["Si", 4.02, -9.38, 1.37], ["Si", 4.01, -9.38, -1.35], ["Si", -4.04, -14.75, -1.34], ["Si", -4.04, -14.75, -4.03], ["Si", -1.37, -12.08, -1.31], ["Si", 1.31, -14.75, 1.34], ["Si", 3.94, -12.13, 4.08], ["Si", 4.0, -12.06, 1.33], ["Si", 6.76, -9.3, 4.1], ["Si", 6.69, -9.36, 1.34], ["Si", -1.43, -14.83, 1.42], ["Si", 1.32, -4.02, -4.02], ["Si", -6.76, -9.31, -4.06], ["Si", -1.44, -17.35, 1.4], ["Si", -3.98, -6.65, -3.93], ["Si", -4.05, -9.39, -4.0], ["Si", -1.49, -6.7, -1.33], ["Si", -1.44, -6.63, -3.94], ["Si", 1.32, -4.01, -1.33], ["Si", -4.05, -12.07, -1.32], ["Si", -1.43, -9.32, 1.27], ["Si", -1.44, -9.3, -1.26], ["Si", 1.31, -6.7, 1.34], ["Si", 1.33, -6.7, -1.34], ["Si", -6.72, -12.06, -1.35], ["Si", -6.73, -12.07, -4.01], ["Si", -3.97, -9.32, -1.25], ["Si", -1.36, -12.06, 1.36], ["Si", 1.33, -9.37, 4.0], ["Si", 1.31, -9.39, 1.35], ["Si", 4.08, -6.61, 4.08], ["Si", 4.02, -6.7, 1.35], ["Si", -4.12, -12.12, 1.42], ["Si", -1.41, -14.83, 3.95], ["Si", -3.96, -4.11, -1.42], ["Si", 1.38, -12.14, 4.08], ["Si", 4.02, -9.38, 6.69], ["Si", 4.01, -9.38, 4.01], ["Si", -4.05, -14.75, 3.87], ["Si", -4.06, -14.74, 1.47], ["Si", -1.35, -12.06, 4.0], ["Si", -9.34, -9.34, -4.1], ["Si", -6.79, -6.77, -1.3], ["Si", -6.77, -9.34, -1.28], ["Si", 4.08, -14.83, -9.46], ["Si", -3.89, -6.71, -1.35], ["Si", 6.7, -12.08, -9.38], ["Si", -1.42, -4.1, -1.42], ["Si", -9.32, -9.32, -1.28], ["Si", -3.98, -9.34, 1.27], ["Si", 6.63, -14.82, -6.64], ["Si", -1.43, -6.78, 1.25], ["Si", 9.37, -12.06, -6.71], ["Si", 1.32, -4.02, 1.31], ["Si", 1.26, -17.37, -9.45], ["Si", -4.11, -12.15, 3.93], ["Si", 6.63, -17.37, -4.12], ["Si", -1.42, -9.33, 4.09], ["Si", 9.38, -14.74, -4.04], ["Si", 1.32, -6.7, 4.0], ["Si", 1.4, -20.18, -6.8], ["Si", -6.65, -12.15, 1.39], ["Si", 4.06, -17.36, -6.65], ["Si", 6.69, -20.14, -4.07], ["Si", 4.01, -9.4, -9.4], ["Si", 9.37, -17.43, -4.04], ["Si", 12.07, -14.74, -1.38], ["Si", 12.14, -14.67, -4.1], ["Si", 4.01, -20.13, -4.07], ["Si", -1.28, -14.84, -12.0], ["Si", 1.36, -12.09, -9.42], ["Ni", 2.69, -13.46, -10.76], ["Ni", 5.35, -10.75, -10.73], ["Ni", -0.01, -18.78, -8.07], ["Ni", 2.68, -16.09, -8.08], ["Ni", 5.36, -13.45, -8.03], ["Ni", 8.05, -10.7, -8.06], ["Ni", 2.68, -18.78, -5.4], ["Ni", 8.01, -13.42, -5.37], ["Ni", 5.35, -18.76, -2.74], ["Ni", 8.01, -16.08, -2.72], ["Ni", 10.73, -13.39, -2.72], ["Ni", -2.67, -13.44, -10.72], ["Ni", -2.67, -16.11, -8.07], ["Ni", 0.0, -13.43, -8.09], ["Ni", 2.67, -10.74, -8.05], ["Ni", 5.35, -8.05, -8.07], ["Ni", -0.02, -16.1, -5.37], ["Ni", 2.68, -13.43, -5.37], ["Ni", 5.36, -10.72, -5.38], ["Ni", -0.01, -18.78, -2.7], ["Ni", 2.67, -16.1, -2.72], ["Ni", 5.35, -13.42, -2.71], ["Ni", 8.04, -10.72, -2.69], ["Ni", 5.34, -16.09, -0.01], ["Ni", 8.03, -13.4, -0.01], ["Ni", -5.38, -13.43, -8.05], ["Ni", -2.69, -10.74, -8.04], ["Ni", -2.7, -13.41, -5.36], ["Ni", -0.01, -10.75, -5.37], ["Ni", 2.67, -8.05, -5.36], ["Ni", -2.7, -16.09, -2.7], ["Ni", -0.03, -13.41, -2.68], ["Ni", 2.66, -10.72, -2.69], ["Ni", 5.36, -8.04, -2.69], ["Ni", -0.03, -16.09, 0.0], ["Ni", 2.66, -13.41, -0.02], ["Ni", 5.35, -10.72, -0.01], ["Ni", 5.33, -13.41, 2.68], ["Ni", 8.03, -10.69, 2.69], ["Ni", -5.4, -10.72, -5.36], ["Ni", -2.69, -8.05, -5.34], ["Ni", -5.38, -13.42, -2.69], ["Ni", -2.7, -10.74, -2.65], ["Ni", -0.06, -8.03, -2.65], ["Ni", 2.68, -5.37, -2.67], ["Ni", -2.73, -13.43, 0.06], ["Ni", -0.04, -10.72, 0.0], ["Ni", 2.68, -8.05, 0.01], ["Ni", 0.0, -13.42, 2.69], ["Ni", 2.66, -10.74, 2.68], ["Ni", 5.38, -8.01, 2.72], ["Ni", 5.33, -10.74, 5.34], ["Ni", -8.06, -10.7, -2.69], ["Ni", -5.35, -8.04, -2.63], ["Ni", -5.39, -10.73, 0.02], ["Ni", -0.05, -5.38, -0.02], ["Ni", -2.71, -10.69, 2.69], ["Ni", -0.05, -8.05, 2.67], ["Ni", 2.68, -5.36, 2.67], ["Ni", -2.73, -13.46, 5.29], ["Ni", 0.0, -10.72, 5.34], ["Ni", 2.69, -8.01, 5.34], ["Ni", -5.34, -16.08, 5.31]]}, "run_times": ["relaxations with the learned potential PET-MAD, and not DFT, 4 runs (201 to 207 atoms): 33 to 50 s each on 4 vCPUs (AMD EPYC).", "PBEsol test for moments, in VASP, 4 runs (201 to 207 atoms): 822 to 1,670 s each on 32 vCPUs (AMD EPYC, Intel Xeon).", "PBEsol relaxation, in VASP, 4 runs (201 to 207 atoms): 783 to 1,205 s each on 32 vCPUs (AMD EPYC, Intel Xeon).", "r²SCAN single point with optical matrix elements, in VASP, 6 runs (201 to 207 atoms): 1,593 to 3,221 s each on 32 vCPUs (AMD EPYC).", "PBEsol single point with optical matrix elements, in VASP, 6 runs (201 to 207 atoms): 1,269 to 2,354 s each on 32 vCPUs (AMD EPYC, Intel Xeon).", "LDA single point with optical matrix elements, in VASP, 6 runs (201 to 207 atoms): 1,118 to 2,445 s each on 32 vCPUs (AMD EPYC, Intel Xeon)."]}